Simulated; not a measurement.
{"material": "AuAl₂ on Si(111)", "family": "metallic compounds on silicon and germanium", "design": {"semiconductor": "Si", "face": "(111)", "contact": "AuAl2"}, "name": "AuAl₂ on Si(111)", "semiconductor": "Si", "semiconductor_face": "(111)", "contact": "AuAl2", "contact_structure": "fluorite type", "contact_space_group": "Fm-3m", "spin": "none, so any magnetic order is left out", "terminating_element": null, "segregated_element": null, "method": "Periodic cells of alternating semiconductor and contact, each with two interfaces and its own orientation of the contact, which takes the strain. The learned potential PET-MAD chose each cell's endings and arrangement. Our DFT code then relaxed all but the semiconductor's middle in r²SCAN (PAW, 480 eV). A barrier joins r²SCAN's Fermi level to the bulk's HSE06 band edges through the electrostatic potential in that middle, with spin–orbit coupling in the valence edge. It and the interface energy are means of the cell's two interfaces. The interface energy is against the bulk semiconductor and the strained contact, whose strain energy is the learned potential's, at the chemical potentials given, which are in the middle of any range that is left free, and against the pure element for any added atoms. That with no reservoir has each cell at the potentials that favour it least, of those that the two crystals allow. A relaxation has settled once its forces are under 0.12 eV/Å and the next step promises under 0.03 eV, or once they are under 0.35 eV/Å and two steps have gained under 0.03 eV.", "check_against_measurements": {"summary": "This method failed its comparison with measurements on such contacts. Against published barriers of 12 compound contacts on Si and Ge, half of them sputtered nitrides and most with one reading, it was 0.30 eV off (root mean square). The difference between two contacts was 0.36 eV off, which is worse than the 0.26 eV of predicting none, and had the right sign in only 7 of 18 pairs that differ by 0.2 eV or more. Three of the nitrides, including the worst miss, had an amorphous layer at the interface, which the calculation lacks, but it fails without them too. SiGe and interface energies are unchecked. So these values are this method's, and aren't known to be a real contact's.", "properties": {}}, "notes": ["with one cell, the barrier is that of the arrangement found, and another search could give a different one", "every interface is clean and at 0 K; the search lets the outer 3 to 4 Å of each crystal mix, which for a reactive metal can take up most or all of the contact, as that may be only 11 Å thick", "the search is short and can miss the lowest arrangement, and the barriers have no image lowering or band bending", "the k-mesh is shifted to leave out the zone's centre, so states at a band's very edge aren't sampled; a negative barrier means that the Fermi level lies in the band, and its size is rough", "VASP supplied the band edges' small steps from the k-mesh to the true extrema, and the spin–orbit shift"], "electron_barrier_eV": 0.78, "hole_barrier_eV": 0.34, "hse06_band_gap_eV": 1.12, "interface_energy_J_per_m2": 0.81, "interface_energy_with_no_reservoir_J_per_m2": 0.81, "values_are": "means over the cells", "cells_without_a_result": 0, "barrier_standard_error_eV": 0.14, "barrier_standard_error_is": "from the 0.14 eV by which such a contact's cells usually scatter", "chemical_potentials_against_the_elements_eV": {"Si": 0.0, "Au": -0.73, "Al": -0.36}, "cells": [{"contact_face": "(111)", "contact_strains_percent": [4.5, 4.5], "area_angstrom2": 51.3, "formula": "Al24Au12Si64", "electron_barrier_eV": 0.78, "hole_barrier_eV": 0.34, "interface_energy_J_per_m2": 0.81, "k_mesh": [4, 4, 1], "largest_force_eV_per_angstrom": 0.042, "relaxation_settled": true, "thickest_mixed_layer_angstrom": 0.0, "contact_atoms": 36, "contact_atoms_over_3.6_angstrom_from_the_semiconductors": 28, "structure_from_the_learned_potential": {"lattice_angstrom": [[7.693, 0.0, 0.0], [-3.846, 6.662, 0.0], [-0.011, -2.254, 38.8]], "species": ["Al", "Al", "Al", "Au", "Au", "Au", "Al", "Al", "Al", "Si", "Si", "Si", "Si", "Si", "Si", "Si", "Si", "Si", "Si", "Si", "Si", "Si", "Si", "Si", "Si", "Si", "Si", "Si", "Si", "Si", "Si", "Si", "Si", "Si", "Si", "Si", "Si", "Si", "Si", "Si", "Si", "Si", "Si", "Si", "Si", "Si", "Si", "Si", "Si", "Si", "Si", "Si", "Si", "Si", "Si", "Si", "Si", "Si", "Si", "Si", "Si", "Si", "Si", "Si", "Si", "Si", "Si", "Si", "Si", "Si", "Si", "Si", "Si", "Al", "Al", "Al", "Au", "Au", "Au", "Al", "Al", "Al", "Al", "Al", "Al", "Au", "Au", "Au", "Al", "Al", "Al", "Al", "Al", "Al", "Au", "Au", "Au", "Al", "Al", "Al"], "cartesian_positions_angstrom": [[2.496, 2.231, -15.083], [-1.24, 4.378, -15.082], [6.463, 0.068, -15.082], [0.007, 6.665, -14.546], [3.855, 4.445, -14.519], [0.009, 2.225, -14.053], [-2.491, 6.555, -13.704], [1.357, 4.559, -13.706], [5.005, 2.224, -13.707], [0.012, 2.227, -11.537], [3.987, 2.21, -11.415], [-1.968, 5.674, -11.413], [1.861, 5.449, -11.413], [1.979, 3.24, -10.637], [3.754, 6.678, -10.638], [-1.854, 3.42, -10.637], [0.011, 6.664, -10.58], [1.949, 3.289, -8.266], [3.804, 6.673, -8.266], [-1.888, 3.373, -8.265], [0.007, 6.664, -8.23], [3.852, 4.446, -7.478], [5.759, 1.147, -7.458], [0.043, 4.44, -7.458], [1.908, 1.083, -7.458], [1.923, 1.11, -5.104], [0.0, 4.442, -5.104], [5.77, 1.11, -5.104], [3.846, 4.442, -5.104], [3.846, 2.221, -4.318], [1.923, 5.552, -4.318], [0.0, 2.221, -4.318], [-1.923, 5.552, -4.318], [3.846, 2.221, -1.963], [1.923, 5.552, -1.963], [0.0, 2.221, -1.963], [-1.923, 5.552, -1.963], [-1.923, 3.331, -1.178], [-3.846, 6.662, -1.178], [1.923, 3.331, -1.178], [0.0, 6.662, -1.178], [-1.923, 3.331, 1.178], [-3.846, 6.662, 1.178], [1.923, 3.331, 1.178], [0.0, 6.662, 1.178], [0.0, 4.442, 1.963], [1.923, 1.11, 1.963], [3.846, 4.442, 1.963], [5.77, 1.11, 1.963], [0.0, 4.442, 4.318], [1.923, 1.11, 4.318], [3.846, 4.442, 4.318], [5.77, 1.11, 4.318], [1.923, 5.552, 5.104], [3.846, 2.221, 5.104], [-1.923, 5.552, 5.104], [0.0, 2.221, 5.104], [-1.909, 5.579, 7.459], [-0.044, 2.222, 7.458], [1.931, 5.517, 7.458], [3.84, 2.22, 7.479], [-3.853, 6.66, 8.226], [-1.948, 3.373, 8.266], [1.885, 3.292, 8.265], [0.04, 6.654, 8.266], [3.833, 6.658, 10.573], [-1.977, 3.422, 10.636], [0.089, 6.648, 10.636], [1.849, 3.244, 10.635], [5.831, 1.212, 11.404], [3.704, 4.449, 11.406], [1.962, 0.989, 11.408], [-0.013, 4.438, 11.539], [2.678, 4.439, 13.696], [6.326, 2.107, 13.694], [2.483, 0.111, 13.696], [-0.015, 4.44, 14.054], [3.829, 2.221, 14.514], [3.828, 6.662, 14.543], [1.234, 2.286, 15.076], [-2.507, 4.435, 15.078], [1.22, 6.6, 15.079], [3.841, 6.654, 17.092], [3.841, 2.213, 17.072], [-0.008, 4.435, 16.787], [1.259, 2.243, 17.68], [5.156, 4.433, 17.682], [1.259, 6.624, 17.682], [2.548, 4.43, 18.509], [-1.282, 6.649, 18.509], [6.405, 2.222, 18.51], [1.278, 2.198, 20.284], [5.119, 4.436, 20.285], [1.292, 6.652, 20.286], [2.58, 4.457, 21.116], [-1.317, 6.65, 21.116], [6.427, 2.178, 21.117], [3.843, 6.647, 22.007], [3.844, 2.21, 21.718], [-0.002, 4.43, 21.7]]}, "structure_relaxed_in_r2scan": {"lattice_angstrom": [[7.693, 0.0, 0.0], [-3.846, 6.662, 0.0], [0.013, -2.195, 38.72]], "species": ["Al", "Al", "Al", "Au", "Au", "Au", "Al", "Al", "Al", "Si", "Si", "Si", "Si", "Si", "Si", "Si", "Si", "Si", "Si", "Si", "Si", "Si", "Si", "Si", "Si", "Si", "Si", "Si", "Si", "Si", "Si", "Si", "Si", "Si", "Si", "Si", "Si", "Si", "Si", "Si", "Si", "Si", "Si", "Si", "Si", "Si", "Si", "Si", "Si", "Si", "Si", "Si", "Si", "Si", "Si", "Si", "Si", "Si", "Si", "Si", "Si", "Si", "Si", "Si", "Si", "Si", "Si", "Si", "Si", "Si", "Si", "Si", "Si", "Al", "Al", "Al", "Au", "Au", "Au", "Al", "Al", "Al", "Al", "Al", "Al", "Au", "Au", "Au", "Al", "Al", "Al", "Al", "Al", "Al", "Au", "Au", "Au", "Al", "Al", "Al"], "cartesian_positions_angstrom": [[2.492, 2.232, -15.075], [-1.237, 4.371, -15.076], [6.472, 0.062, -15.052], [0.017, 6.665, -14.507], [3.855, 4.448, -14.463], [0.014, 2.222, -14.07], [-2.479, 6.565, -13.688], [1.351, 4.556, -13.695], [5.021, 2.227, -13.7], [0.011, 2.224, -11.516], [3.986, 2.218, -11.401], [-1.975, 5.675, -11.386], [1.856, 5.45, -11.391], [1.97, 3.239, -10.631], [3.744, 6.677, -10.629], [-1.851, 3.422, -10.636], [0.006, 6.674, -10.586], [1.95, 3.286, -8.262], [3.8, 6.67, -8.259], [-1.887, 3.37, -8.264], [0.007, 6.666, -8.233], [3.85, 4.442, -7.479], [5.757, 1.147, -7.46], [0.04, 4.442, -7.464], [1.905, 1.082, -7.464], [1.923, 1.11, -5.104], [0.0, 4.442, -5.104], [5.77, 1.11, -5.104], [3.846, 4.442, -5.104], [3.846, 2.221, -4.318], [1.923, 5.552, -4.318], [0.0, 2.221, -4.318], [-1.923, 5.552, -4.318], [3.846, 2.221, -1.963], [1.923, 5.552, -1.963], [0.0, 2.221, -1.963], [-1.923, 5.552, -1.963], [-1.923, 3.331, -1.178], [-3.846, 6.662, -1.178], [1.923, 3.331, -1.178], [0.0, 6.662, -1.178], [-1.923, 3.331, 1.178], [-3.846, 6.662, 1.178], [1.923, 3.331, 1.178], [0.0, 6.662, 1.178], [0.0, 4.442, 1.963], [1.923, 1.11, 1.963], [3.846, 4.442, 1.963], [5.77, 1.11, 1.963], [0.0, 4.442, 4.318], [1.923, 1.11, 4.318], [3.846, 4.442, 4.318], [5.77, 1.11, 4.318], [1.923, 5.552, 5.104], [3.846, 2.221, 5.104], [-1.923, 5.552, 5.104], [0.0, 2.221, 5.104], [-1.907, 5.58, 7.464], [-0.042, 2.22, 7.465], [1.934, 5.516, 7.462], [3.84, 2.22, 7.48], [-3.855, 6.658, 8.233], [-1.952, 3.376, 8.263], [1.885, 3.292, 8.265], [0.044, 6.654, 8.26], [3.838, 6.649, 10.587], [-1.973, 3.423, 10.633], [0.099, 6.646, 10.631], [1.846, 3.239, 10.638], [5.834, 1.211, 11.394], [3.702, 4.443, 11.405], [1.972, 0.985, 11.39], [-0.015, 4.437, 11.523], [2.665, 4.431, 13.707], [6.332, 2.099, 13.704], [2.469, 0.094, 13.696], [-0.023, 4.436, 14.08], [3.83, 2.21, 14.477], [3.821, 6.656, 14.521], [1.228, 2.285, 15.088], [-2.5, 4.425, 15.086], [1.211, 6.594, 15.068], [3.858, 6.675, 17.055], [3.853, 2.224, 17.031], [-0.006, 4.44, 16.778], [1.275, 2.235, 17.679], [5.136, 4.44, 17.671], [1.277, 6.637, 17.661], [2.545, 4.444, 18.463], [-1.27, 6.64, 18.458], [6.414, 2.238, 18.466], [1.27, 2.192, 20.271], [5.107, 4.45, 20.278], [1.293, 6.648, 20.278], [2.562, 4.455, 21.078], [-1.299, 6.651, 21.063], [6.408, 2.195, 21.057], [3.847, 6.658, 21.959], [3.83, 2.203, 21.706], [-0.021, 4.416, 21.681]]}}], "run_times": ["structure search with the learned potential PET-MAD (100 atoms): 522 s on 16 vCPUs (Intel Xeon).", "r²SCAN relaxation in our DFT code (100 atoms): 39 s on 16 vCPUs (AMD EPYC).", "r²SCAN single point in our DFT code (100 atoms): 135 s on 16 vCPUs (AMD EPYC)."]}